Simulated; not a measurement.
{"material": "amorphous Si₇₇C₁₅H₈ at 2.190 g/cm³", "nominal_atomic_percent": {"C": 15.0, "H": 8.0, "Si": 77.0}, "how_its_cells_were_made": "Learned potentials (NEPs) cooled 6 melts of about 106 atoms (starting temperature 2900 to 3400 K) at 6.8 to 430 K/ps, at the stated density. Of several coolings of each, the amorphous one of lowest energy was annealed by the learned potential PET-MAD. The amorphous ones were 1 from NEP89 and 5 from the NEP fitted to PBEsol. VASP, in r²SCAN+rVV10 without spin, then relaxed each glass's atoms at 0 K. Springs hindered gas molecules from forming while it was hot. The density is an input. So fast a quench leaves far more dangling bonds than a real film has, and the composition may really crystallise or unmix.", "cells": 6, "density": {"method": "It's an input.", "g_per_cm3": 2.19}, "pressure": {"method": "The static pressure at that density, in r²SCAN+rVV10 by our DFT code.", "known_error": "It was within 1.5 GPa of VASP's in 19 films. It depends on the quench, and isn't a prediction of a deposited film's stress.", "gpa": -3.9}, "thermal_conductivity": {"method": "Calculated by the harmonic theory of Allen and Feldman, in r²SCAN+rVV10 without spin, by our plane-wave PAW DFT code. That relaxed each cell's atoms again at its volume, to 0.003 eV/Å, and found its force constants by perturbation theory, at 500 eV and the k-point (¼, ¼, ¼). They were interpolated to 4×4×4 wavevectors, with the long-ranged forces of the Born charges. Those forces are left out in cells 1, 2, 4, 5 and 6, where the filled and empty levels at that k-point, which may be a defect's, lie within 0.5 eV, and the levels there are smeared by 0.05 eV. A mode's diffusivity sums its couplings to the others by the heat flux, and we gave that sum's delta function a Gaussian's standard deviation of 1.1 to 1.2 meV, which is four spacings of the lower half of the modes. The modes have Bose–Einstein statistics, and the structure is frozen at every temperature. Anharmonicity, the long free paths of sound waves, any electrons' heat and a film's interfaces are left out.", "known_error": "It failed its check, and can read far too low. For 17 films of silicon nitride, silicon and carbon at room temperature, it gave a median 0.7 of the measured value, and 0.4 to 1.0 for eight in ten. It told them apart no better than one constant does. Hydrogenated silicon came out at a third of the measured value, and a bulk diamond-like carbon at under a tenth. Three carbon films read 0.8 to 1.5 at room temperature, and 0.4 to 0.9 at 100 K.", "numerical_tests": "In tests on ten networks' cells, more k-points moved the value at 300 K by 1% or less, and the Born charges' forces by up to 3%. Twice the atoms raised silicon's by 11%. VASP's force constants, with our own sum, agreed within about 1% in one cell.", "cautions": ["Some of these results are doubtful; see the notes after them."], "at_300_k_w_per_m_k": 0.657, "its_standard_error_over_the_cells": 0.02, "by_cell_at_300_k_w_per_m_k": {"1": 0.625, "2": 0.656, "3": 0.622, "4": 0.719, "5": 0.688, "6": 0.633}, "thermal_diffusivity_at_300_k_mm2_per_s": 0.39, "by_temperature_w_per_m_k": {"100 K": 0.38, "150 K": 0.509, "200 K": 0.584, "250 K": 0.629, "300 K": 0.657, "400 K": 0.689, "500 K": 0.705, "600 K": 0.714}, "notes_on_the_results": {"cautions": ["In cell 4, halving or doubling the Gaussian changes the value at 300 K by 11%.", "In every cell, halving or doubling the Gaussian changes the value at 100 K by 12 to 18%."]}}, "minimum_thermal_conductivity": {"method": "Cahill and Pohl's formula, for comparison, with the speeds of sound from Voigt's averages of VASP's r²SCAN+rVV10 elastic constants. For those a learned potential proposed how the ions follow a strain.", "known_error": "For 17 films, the value at 300 K was a median 0.75 of the measured one, and 0.55 to 1.5 for eight in ten. It told them apart no better than one constant does.", "longitudinal_and_transverse_speeds_km_per_s": [7.49, 4.58], "at_300_k_w_per_m_k": 1.1, "at_high_temperature_w_per_m_k": 1.4}, "thermodynamics": {"method": "Our harmonic sums over the same r²SCAN+rVV10 modes of our DFT code, at constant volume.", "known_error": "They weren't checked against measurements. They leave out anharmonicity, expansion, the glass transition and the configurational entropy.", "heat_capacity_j_per_g_k": {"100 K": 0.279, "150 K": 0.457, "200 K": 0.595, "250 K": 0.696, "300 K": 0.769, "400 K": 0.862, "500 K": 0.917, "600 K": 0.951}, "vibrational_entropy_at_300_k_j_per_k_and_mole_of_atoms": 17.1, "zero_point_energy_mev_per_atom": 80.4}, "vibrations": {"method": "Our sums over the same harmonic r²SCAN+rVV10 modes and Allen–Feldman diffusivities of our DFT code, with the cells pooled. A participation ratio is 1 where all atoms share a mode's energy equally.", "known_error": "They weren't checked against measurements. In four cells of various glasses, VASP's wavenumbers agreed within about 5 cm⁻¹ (root mean square). So small a cell describes the lowest band poorly, and overstates a localised mode's participation ratio.", "columns": ["per cent of the modes", "their mean diffusivity in mm²/s", "per cent of the conductivity at 300 K", "their mean participation ratio at Γ", "per cent of the infrared intensity at Γ, by the Born charges of cell 3"], "by_wavenumber_per_cm": {"0 to 100": [3.1, 1.746, 18.6, 0.31, 0.8], "100 to 200": [19.6, 0.57, 37.7, 0.43, 2.3], "200 to 300": [15.3, 0.456, 22.0, 0.42, 3.1], "300 to 400": [17.4, 0.293, 14.4, 0.4, 2.2], "400 to 500": [19.3, 0.131, 6.3, 0.29, 2.7], "500 to 600": [6.4, 0.034, 0.4, 0.1, 5.1], "600 to 700": [6.8, 0.031, 0.4, 0.06, 26.6], "700 to 800": [5.3, 0.021, 0.1, 0.06, 16.3], "800 to 900": [2.7, 0.011, 0.0, 0.03, 15.5], "900 to 1000": [0.5, 0.001, 0.0, 0.02, 3.4], "1000 to 1100": [0.3, 0.001, 0.0, 0.02, 0.0], "1100 to 1200": [0.2, 0.001, 0.0, 0.04, 0.0], "1200 to 1300": [0.2, 0.03, 0.0, 0.03, 17.5], "1300 to 1400": [0.2, 0.0, 0.0, 0.02, 0.0], "1400 to 1500": [0.2, 0.0, 0.0, 0.02, 0.0], "1600 to 1700": [0.1, 0.0, 0.0, 0.01, 0.0], "2000 to 2100": [0.8, 0.0, 0.0, 0.01, 1.9], "2100 to 2200": [1.4, 0.001, 0.0, 0.01, 2.5], "2900 to 3000": [0.3, 0.0, 0.0, 0.01, 0.0]}}, "run_times": ["r²SCAN+rVV10 relaxation, perturbation theory and Allen–Feldman sums in our DFT code, 5 runs (105 to 106 atoms): 1,305 to 1,938 s each on 16 vCPUs (AMD EPYC).", "r²SCAN+rVV10 relaxation, perturbation theory with a field and Allen–Feldman sums in our DFT code (110 atoms): 1,712 s on 16 vCPUs (AMD EPYC)."]}